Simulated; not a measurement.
{"formula": "TiTaCrRu", "space_group": "P4mm", "property": "electric field gradients and quadrupole couplings", "method": {"name": "r²SCAN", "program": "dft", "known_error": "In our tests on 74 crystals, none a known magnet or with a U, 83 quadrupole couplings lay typically 10% from the measured ones, but small ones can be far off, and in four salts with nearly degenerate d orbitals Fe's Mössbauer splittings were mostly 1.6 to 3 times too large."}, "notes": ["The gradients are for atoms at rest. Vzz is the tensor's principal value of largest size. A coupling is the size of eQVzz/h, for the isotope's tabulated quadrupole moment Q (Stone, IAEA, INDC(NDS)-0833, 2021).", "Spin–orbit coupling is left out, which can move the gradients at and beside Ta. In our tests it moved some heavy elements' by next to nothing, and Bi's in Bi₂Se₃ by over half.", "The gradients are those of the magnetic state, whose order, uneven filling of the orbitals or slight distortion can give a site a gradient or an asymmetry that the structure's symmetry forbids. Where it makes a site's atoms differ, the largest is given. An NQR line leaves out the hyperfine field of that order, which would split it.", "The remaining notes are on the crystal's structure and ground state.", "r²SCAN puts the magnetic metals Cr, Fe and Co too low in energy beside many of their compounds, so one that has been made can seem unstable, most of all where that element is among its competing phases.", "r²SCAN can give a metal moments that are too large, or that the real one lacks, and can choose the wrong order."], "caution": "Some of these results are doubtful; see the notes after them.", "values": {"sites": {"Ti": {"Vzz_1e21_V_per_m2": -0.47, "asymmetry": 0.0, "Vzz_axis": "along c", "isotope": "49Ti", "quadrupole_coupling_size_MHz": 2.81, "highest_NQR_line_MHz": 0.601}, "Ta": {"Vzz_1e21_V_per_m2": 0.4, "asymmetry": 0.0, "isotope": "181Ta", "quadrupole_coupling_size_MHz": 30.5, "highest_NQR_line_MHz": 6.53}, "Cr": {"Vzz_1e21_V_per_m2": 1.82, "asymmetry": 0.0, "isotope": "53Cr", "quadrupole_coupling_size_MHz": 6.61, "highest_NQR_line_MHz": 3.3}, "Ru": {"Vzz_1e21_V_per_m2": -2.76, "asymmetry": 0.0, "isotope": "101Ru", "quadrupole_coupling_size_MHz": 30.7, "highest_NQR_line_MHz": 9.2}}}, "structure": {"cell": {"a": 3.081, "c": 6.22}, "sites": [["Ti", "1a", 0, 0, 0], ["Ta", "1a", 0, 0, 0.4912], ["Cr", "1b", 0.5, 0.5, 0.2442], ["Ru", "1b", 0.5, 0.5, 0.7487]], "relaxed_in": "r²SCAN", "starting_structure": "a calculated one from the Alexandria database"}, "ground_state": {"method": "r²SCAN", "program": "dft", "energy_above_hull_meV_per_atom": 78, "magnetic_order": "ferromagnetic"}, "notes_on_the_results": {"notes": ["At Ta, Cr and Ru, a coarser mesh of k-points may change the gradient by up to a quarter, or by 0.04 × 10²¹ V/m² where it is small."]}, "run_times": {"this_property": ["r²SCAN single point with electric field gradients, 2 runs (4 atoms, spin-polarised): 82 s (6,498 k-points) and 3.1 min (16,848 k-points) on 16 vCPUs (Intel Xeon)."]}}